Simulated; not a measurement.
{"formula": "KBi(C2O4)2·5H2O", "space_group": "Fdd2", "property": "band gap under pressure", "method": {"name": "r²SCAN+rVV10, from cells of slightly less and more volume with the shape and atoms relaxed, at 0 K", "program": "dft", "known_error": "In our tests of r²SCAN on nine mostly stiff crystals without moments, the gap's dE/d ln V was on average 1.0 eV from the measured one and its dE/dP 7 meV per GPa, though a soft crystal's error per GPa can be many times that."}, "notes": ["The slopes leave out spin–orbit coupling, which can change them.", "The remaining notes are on the crystal's structure and ground state.", "Without spin–orbit coupling, a wide gap in r²SCAN+rVV10 of an oxide of Bi is typically within about 10% of the measured edge of absorption."], "structure": {"cell": {"a": 8.681, "b": 16.97, "c": 16.152}, "sites": [["K", "8a", 0, 0, 0.0026], ["Bi", "8a", 0, 0, 0.4935], ["H", "16b", 0.0686, 0.1156, 0.1438], ["H", "16b", 0.0129, 0.3773, 0.3631], ["H", "16b", 0.0648, 0.2208, 0.0457], ["H", "16b", 0.0888, 0.2264, 0.9523], ["H", "16b", 0.091, 0.4964, 0.711], ["C", "16b", 0.0399, 0.1294, 0.641], ["C", "16b", 0.0454, 0.3688, 0.8547], ["O", "8a", 0, 0, 0.1753], ["O", "16b", 0.0203, 0.1807, 0.6954], ["O", "16b", 0.0266, 0.3169, 0.8004], ["O", "16b", 0.0385, 0.2538, 0.9976], ["O", "16b", 0.0593, 0.0877, 0.3822], ["O", "16b", 0.0646, 0.4153, 0.1136], ["O", "16b", 0.1097, 0.4047, 0.3727]], "relaxed_in": "r²SCAN+rVV10", "starting_structure": "a calculated one from the Materials Project"}, "values": {"gap_slope_with_pressure_meV_per_GPa": -126, "gap_slope_with_log_volume_eV": 4.87, "least_direct_gap_slope_with_log_volume_eV": 4.87, "hydrostatic_bulk_modulus_GPa": 38.8}, "ground_state": {"method": "r²SCAN+rVV10", "program": "dft", "energy_above_hull_meV_per_atom": 33, "band_gap_eV": 3.17, "band_gap_with_spin_orbit_eV": 3.08, "magnetic_order": "none"}, "notes_on_the_results": {"notes": ["With 2% less and more volume (steps of 0.02 in ln V), and the shape and atoms relaxed, the pressure changes by +0.81 and −0.74 GPa, which is a bulk modulus of 38.8 GPa. Each 1% of volume changes a by 0.45%, b by 0.11% and c by 0.44%.", "The r²SCAN+rVV10 gap changes by −97 meV when squeezed and by +98 meV when stretched, so dE/d ln V is 4.87 eV and dE/dP is −125.5 meV per GPa.", "The gap stays direct, so the least direct gap has nearly the same slope."]}, "run_times": {"this_property": ["r²SCAN+rVV10 relaxation in a fixed cell, 8 runs (58 atoms, 96 k-points): from 27 s (2 steps) to 4.8 min (7 steps) on 16 vCPUs, summing to 15 min.", "r²SCAN+rVV10 single point with band energies, 3 runs (58 atoms, 3×3×3 k-mesh, bands at 12 k-points): 20 to 25 s each on 16 vCPUs (Intel Xeon), summing to 65 s.", "Together these used 4.2 vCPU-hours."]}}